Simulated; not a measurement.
{"formula": "C5H4MgN2O5", "space_group": "P2_1", "property": "band gap", "method": {"name": "HSE06, without phonons or spin–orbit coupling, but for the values that name the coupling", "program": "dft"}, "notes": ["HSE06's band edges were sought on its k-mesh, at points where the ground state's bands lie at or near their edges, and where its own levels pointed to a narrower gap. So a place that symmetry doesn't fix is usually taken from those bands, and is only rough.", "Coordinates of k are in the reciprocal axes of the conventional cell."], "values": {"band_gap_eV": 4.61, "gap_type": "indirect", "valence_top_at": "near k = (0.19, 0, −0.37)", "conduction_bottom_at": "near k = (0.5, 0.33, 0)", "least_direct_gap_eV": 4.68, "least_direct_gap_at": "Γ", "band_gap_with_spin_orbit_eV": 4.61}, "structure": {"cell": {"a": 7.001, "b": 7.41, "c": 7.285, "beta": 118.68}, "sites": [["Mg", "2a", 0.21, 0.0005, 0.3425], ["C", "2a", 0.0596, 0.6748, 0.058], ["C", "2a", 0.1274, 0.2858, 0.6001], ["C", "2a", 0.1581, 0.1817, 0.9588], ["C", "2a", 0.2343, 0.2272, 0.8213], ["C", "2a", 0.5046, 0.1403, 0.1237], ["O", "2a", 0.0423, 0.8784, 0.4714], ["O", "2a", 0.0755, 0.5901, 0.9172], ["O", "2a", 0.2218, 0.2389, 0.4959], ["O", "2a", 0.2211, 0.7524, 0.2102], ["O", "2a", 0.4805, 0.4618, 0.4262], ["N", "2a", 0.3282, 0.1251, 0.1444], ["N", "2a", 0.454, 0.1976, 0.9305], ["H", "2a", 0.3299, 0.6165, 0.7572], ["H", "2a", 0.3782, 0.3796, 0.4396], ["H", "2a", 0.3976, 0.5701, 0.3582], ["H", "2a", 0.4363, 0.7191, 0.1228]], "relaxed_in": "r²SCAN+rVV10", "starting_structure": "a measured one from the Crystallography Open Database"}, "ground_state": {"method": "r²SCAN+rVV10", "program": "dft", "energy_above_hull_meV_per_atom": 123, "band_gap_eV": 3.74, "magnetic_order": "none"}, "notes_on_the_results": {"notes": ["Spin–orbit coupling doesn't change the gap in r²SCAN on this structure, and so is taken not to change HSE06's."], "on_the_method": {"known_error": "In our tests on crystals other than halides to which it gave 4 to 6 eV, HSE06 missed 14 measured band gaps by 0.4 eV on average, nearly always too narrow, and 28 edges of absorption by as much, either way."}}, "run_times": {"this_property": ["HSE06 single point with band energies (34 atoms, 20 k-points, bands at 9 k-points): 48 s on 16 vCPUs (AMD EPYC).", "r²SCAN single point (34 atoms, 32 k-points): 23 s on 4 vCPUs (AMD EPYC).", "r²SCAN single point (34 atoms, 120 k-points): 17 s on 16 vCPUs (AMD EPYC).", "r²SCAN single point with band energies, 3 runs (34 atoms, 32 k-points): from 10 s (bands at 10 k-points) to 19 s (bands at 86 k-points) on 16 vCPUs (AMD EPYC), summing to 44 s.", "r²SCAN+SOC single point with band energies (34 atoms, 32 k-points, with a search for the band edges over many further k-points): 92 s on 16 vCPUs (AMD EPYC).", "Together these used 55 vCPU-minutes.", "Of these, the runs added for a study of the band edges with spin–orbit coupling (methods run: r²SCAN, r²SCAN+SOC) used 42 vCPU-minutes.", "A calculation may also rest on runs that weren't added for it."]}}